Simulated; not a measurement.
{"formula": "Rb2CdCr2O8·2H2O", "space_group": "P-1", "property": "relaxed structure and formation energy", "method": {"name": "r²SCAN", "program": "dft", "known_error": "On oxides and halides in our tests, it missed measured formation enthalpies by 0.07 eV per atom and volumes by 1% on average. Its competing phases and elements may have used any of our builds. Put on one zero, their energies agreed within 0.13 meV per atom in nine of ten, but about one magnetic run in fifty ended in another state."}, "notes": ["A learned potential took the relaxation's first steps, and DFT finished it. No distortion of lower symmetry was looked for, except any that an order of spins or orbitals brings, so the crystal may be unstable against one.", "The hull is built from a list of measured and predicted phases of these elements, in the same method. Most of those were relaxed by a learned potential and then loosely by DFT, which in a few left the potential's cell as it was.", "In our tests the cohesive energies of 22 transition metals missed by 0.4 eV per atom on average, and a compound carries its elements' errors in proportion.", "The formation energy leaves out zero-point energy, which matters with so much hydrogen.", "A label such as Rb1 counts that element's sites, in the structure's order.", "Our list of phases has no other structure of this formula, so none was compared.", "In a chromate or an alkali metal's vanadate, the gap in r²SCAN can be too wide, as four were by 15 to 23% in our tests."], "structure": {"cell": {"a": 6.818, "b": 7.713, "c": 11.365, "alpha": 72.77, "beta": 75.24, "gamma": 69.06}, "sites": [["Rb", "2i", 0.2001, 0.2474, 0.0981], ["Rb", "2i", 0.2644, 0.73, 0.4215], ["Cd", "2i", 0.2489, 0.031, 0.7532], ["Cr", "2i", 0.2689, 0.2232, 0.4154], ["Cr", "2i", 0.2661, 0.7713, 0.0756], ["O", "2i", 0.0604, 0.3815, 0.3612], ["O", "2i", 0.1073, 0.8812, 0.1863], ["O", "2i", 0.1505, 0.6482, 0.0403], ["O", "2i", 0.19, 0.098, 0.5536], ["O", "2i", 0.2499, 0.7214, 0.7689], ["O", "2i", 0.2817, 0.3269, 0.7247], ["O", "2i", 0.3218, 0.9338, 0.9505], ["O", "2i", 0.393, 0.0792, 0.3183], ["O", "2i", 0.4315, 0.3286, 0.4256], ["O", "2i", 0.4901, 0.6336, 0.1248], ["H", "2i", 0.1544, 0.4347, 0.7064], ["H", "2i", 0.3154, 0.6299, 0.8386], ["H", "2i", 0.3431, 0.3481, 0.7866], ["H", "2i", 0.3588, 0.6923, 0.6955]], "relaxed_in": "r²SCAN", "before_relaxation": {"source": "a calculated one from the Materials Project", "space_group": "P-1", "cell": {"a": 6.898, "b": 7.921, "c": 11.617, "alpha": 72.69, "beta": 75.43, "gamma": 68.59}, "sites": [["Rb", "2i", 0.1998, 0.2458, 0.0976], ["Rb", "2i", 0.2661, 0.7331, 0.421], ["Cd", "2i", 0.2499, 0.0298, 0.7532], ["Cr", "2i", 0.2675, 0.2283, 0.414], ["Cr", "2i", 0.2686, 0.7707, 0.076], ["O", "2i", 0.055, 0.3841, 0.3608], ["O", "2i", 0.108, 0.8807, 0.1854], ["O", "2i", 0.1565, 0.6446, 0.0424], ["O", "2i", 0.1919, 0.1073, 0.5529], ["O", "2i", 0.2515, 0.7227, 0.77], ["O", "2i", 0.281, 0.3227, 0.7263], ["O", "2i", 0.3206, 0.9308, 0.9506], ["O", "2i", 0.3895, 0.0829, 0.3189], ["O", "2i", 0.4324, 0.334, 0.4196], ["O", "2i", 0.4962, 0.6374, 0.1249], ["H", "2i", 0.1537, 0.43, 0.7063], ["H", "2i", 0.3119, 0.6332, 0.8413], ["H", "2i", 0.3422, 0.344, 0.7878], ["H", "2i", 0.3634, 0.6895, 0.6992]]}}, "values": {"formation_energy_eV_per_atom": -1.677, "energy_above_hull_meV_per_atom": 0, "cohesive_energy_eV_per_atom": 4.17, "band_gap_eV": 3.0, "gap_is_direct": false, "least_direct_gap_eV": 3.08, "density_g_per_cm3": 3.48, "volume_Å3_per_atom": 13.83, "magnetic_order": "none", "dimensions_of_bonding": 3, "is_polar": false, "nearest_neighbours_Å": {"O–H": 0.97, "Cr–O": 1.61, "Cd–O": 2.25, "Rb–O": 2.87}, "neighbours": {"Rb1": "9 O at 2.87 to 3.25 Å", "Rb2": "9 O at 2.87 to 3.51 Å [1 more O at 3.73 Å]", "Cd": "6 O at 2.25 to 2.34 Å [CdO₆ octahedron, angles 85 to 96°]", "Cr1 and Cr2": "4 O at 1.61 to 1.66 Å [CrO₄ tetrahedron]", "O1 and O3": "1 Cr at 1.61 to 1.63 Å and 2 Rb at 2.87 to 3.25 Å", "O2, O7 and O8": "1 Cr at 1.66 Å, 1 Cd at 2.25 to 2.29 Å (Cr–O–Cd 128 to 134°) and 2 Rb at 2.87 to 3.10 Å", "O4": "1 Cr at 1.65 Å, 1 Cd at 2.28 Å (Cr–O–Cd 137°) and 2 Rb at 2.88 and 3.42 Å", "O5 and O6": "2 H at 0.97 to 0.99 Å (103 to 109° apart), 1 Cd at 2.29 to 2.34 Å and 1 Rb at 3.01 to 3.06 Å", "O9": "1 Cr at 1.63 Å and 2 Rb at 2.87 and 2.88 Å", "O10": "1 Cr at 1.64 Å and 1 Rb at 3.00 Å", "H1, H2 and H3": "1 O at 0.97 to 0.98 Å, facing 1 O at 1.76 to 1.98 Å (O–H···O 139 to 167°)", "H4": "1 O at 0.99 Å, facing 1 O at 1.71 Å (O–H···O 169°)"}, "shortest_distances_of_other_pairs_Å": {"Cd–Cr": 3.57, "Rb–Cr": 3.58}, "lowest_mixture_of_other_formulas": [{"formula": "Rb2CrO4", "space_group": "Pnma", "share_of_atoms": 0.368, "formation_energy_eV_per_atom": -2.148, "structure_is_from": "the Materials Project"}, {"formula": "H2O", "space_group": "Cmc2_1", "share_of_atoms": 0.316, "formation_energy_eV_per_atom": -1.045, "structure_is_from": "the Materials Project"}, {"formula": "CdCrO4", "space_group": "Cmcm", "share_of_atoms": 0.316, "formation_energy_eV_per_atom": -1.711, "structure_is_from": "the Materials Project"}], "energy_above_that_mixture_meV_per_atom": -15}, "notes_on_the_results": {"notes": ["Through its 6 O, Cd shares corners with 4 Cr. Through its 4 O, each Cr shares corners with 2 Cd. That count leaves out Rb.", "The formation energy is relative to bcc Rb, hcp Cd, antiferromagnetic bcc Cr, O₂ molecules and H₂ molecules.", "The relaxed crystal is itself among the listed phases, one from the Materials Project, and the Materials Project or the COD lists a sample in its space group.", "No moments survive from a start with parallel spins.", "The band gap is indirect, from the zone-boundary point k = (0.5, 0.5, 0.5) to the zone-boundary point k = (0.5, 0, 0.5). The least direct gap lies at a point near k = (0.42, 0.23, 0.42). Here k is in the reciprocal axes of the conventional cell."]}, "run_times": {"relaxation_and_ground_state": ["The learned potential PET-OMat, first guess at the structure, which DFT may not use (38 atoms): 12 s on 4 vCPUs (Intel Xeon).", "r²SCAN single point, 2 runs (38 atoms): 14 s (18 k-points, spin-polarised) and 28 s (90 k-points) on 16 vCPUs (AMD EPYC).", "r²SCAN relaxation (38 atoms, 18 k-points, 7 steps): 25 s on 16 vCPUs (AMD EPYC).", "r²SCAN single point with band energies, 3 runs (38 atoms, 18 k-points): from 14 s (bands at 15 k-points) to 25 s (bands at 89 k-points) on 16 vCPUs (AMD EPYC), summing to 57 s.", "Together these used 34 vCPU-minutes."]}}